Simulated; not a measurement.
{"material": "amorphous Y₀.₉Ti₀.₁O₁.₅₅ on 4H-SiC", "family": "amorphous insulators on GaN and silicon carbide", "design": {"channel": "4H-SiC", "host": "Y", "guest": "Ti", "share": 0.1, "nitrogen": 0}, "what": "one cell of amorphous Y₀.₉Ti₀.₁O₁.₅₅", "formula": "Ti4Y36O62", "method": "Quenched from the melt with the learned potential PET-MAD, which also gave the vibrations, and relaxed with its cell in r²SCAN (our DFT code). The gap with vibrations is from one snapshot, so its difference from the gap at rest is noisy. A gap is at Γ. It passes over one filled level for every 20 anions, and up to as many empty ones that are spread over fewer than ten atoms. The optical permittivity is from r²SCAN in VASP.", "check_against_measurements": {"summary": "Barriers for holes were compared with 18 photoemission values from three groups, mostly of simple oxides on GaN. A change of insulator within one group's values was 0.63 eV off, against 1.03 eV for predicting no change, but among the metal oxides alone it was hardly better than predicting no change. Barriers for electrons failed the same check (1.6 eV off, no better than no change), and oxynitrides, the interface's own dipole and the other properties are unchecked.", "properties": {"barrier for holes": {"bar": "missed, with an error in a change of 0.63 eV, where 0.5 was allowed and predicting no change gives 1.03", "least_change_taken_as_resolved": "0.65 eV"}}, "failed": {"barrier for electrons": "an error in a change of 1.63 eV, against a bar of 0.50 and 1.60 for predicting no change"}}, "known_limit": "Against 12 measured cases on GaN and SiC, ten of this method's conduction edges were within about 0.8 eV, as often high as low. MgO's was about 3 eV too low, and that of an oxide of Al and Ti 1.5 eV too high. So a change in the barrier for electrons between insulators was no better than predicting none.", "caveats": ["By our own rule, a cell is partly crystallised if its cations' strongest Bragg peak is over half a perfect crystal's. Glassy ones have 0.15 to 0.4 of it, and some lie between.", "The hybrid's gaps of these glasses can miss those of real films by about 2 eV either way. Silica's is 9.9 eV against a measured 8.9 (Afanas'ev and Stesmans, 2000), and MgO's barriers on GaN are 2.3 eV for holes and 0.1 for electrons, against a measured 1.2 and 2.8 (Supardan and colleagues, 2019)."], "quench_ps": 13.8, "partly_crystallised": false, "density_g_cm3": 4.812, "optical_permittivity_zz": 3.831, "gap_ev": {"r2scan": 4.039, "hse06": 5.011, "dielectric_dependent_pbe0": 5.864, "dielectric_dependent_pbe0_with_vibrations": 5.766}, "cations": {"Ti": {"anions_around": 4.75, "median_bond_angstrom": 1.863}, "Y": {"anions_around": 6.417, "median_bond_angstrom": 2.293}}, "largest_force_left_ev_angstrom": 0.03, "structure_from_learned_potential": {"lattice_angstrom": [[11.503, 0.0, 0.0], [0.0, 11.503, 0.0], [0.0, 0.0, 11.503]], "sites_fractional": [["O", 0.3797, 0.1393, 0.2705], ["Y", 0.4997, 0.4316, 0.533], ["Y", 0.4895, 0.3115, 0.2669], ["Y", 0.8486, 0.9581, 0.6775], ["O", 0.138, 0.1221, 0.0657], ["O", 0.4038, 0.7864, 0.4609], ["O", 0.9519, 0.1303, 0.2648], ["Y", 0.9774, 0.9445, 0.2238], ["Y", 0.2223, 0.2439, 0.933], ["Y", 0.7489, 0.9261, 0.0212], ["O", 0.0573, 0.2832, 0.5809], ["O", 0.7754, 0.981, 0.2024], ["Y", 0.2081, 0.4991, 0.3877], ["Y", 0.8884, 0.7027, 0.8277], ["O", 0.3588, 0.564, 0.4848], ["O", 0.2181, 0.7868, 0.5945], ["O", 0.5625, 0.899, 0.9561], ["O", 0.5765, 0.668, 0.1344], ["Y", 0.1214, 0.4775, 0.7221], ["O", 0.4989, 0.6566, 0.6448], ["Y", 0.5112, 0.3029, 0.9208], ["Ti", 0.3529, 0.6831, 0.5852], ["O", 0.0874, 0.9367, 0.4699], ["O", 0.7918, 0.5341, 0.2248], ["O", 0.5654, 0.1367, 0.8256], ["Y", 0.7049, 0.1676, 0.5101], ["O", 0.5406, 0.4895, 0.3378], ["Y", 0.4922, 0.6719, 0.3134], ["O", 0.687, 0.4868, 0.553], ["Y", 0.7159, 0.4581, 0.7586], ["O", 0.2247, 0.0863, 0.8151], ["O", 0.838, 0.2818, 0.434], ["Y", 0.5008, 0.9299, 0.5352], ["O", 0.7715, 0.1532, 0.6893], ["O", 0.6671, 0.3221, 0.1966], ["O", 0.8812, 0.5973, 0.4566], ["O", 0.8384, 0.0228, 0.4888], ["Y", 0.6771, 0.5181, 0.0782], ["O", 0.7192, 0.6478, 0.7482], ["O", 0.1652, 0.9088, 0.2167], ["O", 0.6042, 0.034, 0.4227], ["Y", 0.1823, 0.9738, 0.6566], ["Y", 0.5933, 0.8002, 0.7785], ["O", 0.6395, 0.7499, 0.402], ["Y", 0.9927, 0.4729, 0.9947], ["O", 0.7806, 0.8617, 0.8423], ["Ti", 0.3127, 0.4738, 0.0756], ["O", 0.0148, 0.0633, 0.6567], ["O", 0.913, 0.8031, 0.3337], ["Ti", 0.7238, 0.1538, 0.852], ["O", 0.4505, 0.3973, 0.0994], ["O", 0.3006, 0.5455, 0.2209], ["Y", 0.4509, 0.7702, 0.0396], ["O", 0.9262, 0.3175, 0.0944], ["O", 0.9006, 0.7704, 0.6403], ["O", 0.0649, 0.6061, 0.8457], ["O", 0.2941, 0.8933, 0.9873], ["O", 0.3855, 0.1569, 0.9988], ["O", 0.5833, 0.2901, 0.4375], ["Y", 0.0009, 0.1238, 0.4668], ["O", 0.0465, 0.6157, 0.1126], ["O", 0.8284, 0.5577, 0.9505], ["O", 0.1594, 0.1734, 0.357], ["O", 0.9037, 0.4261, 0.7018], ["O", 0.4308, 0.9178, 0.7093], ["Y", 0.4378, 0.5417, 0.8097], ["Y", 0.7399, 0.9075, 0.3708], ["Y", 0.9485, 0.4237, 0.5108], ["Y", 0.2232, 0.7323, 0.8471], ["O", 0.3416, 0.3273, 0.4231], ["O", 0.293, 0.6232, 0.0065], ["Y", 0.9436, 0.6187, 0.2724], ["Y", 0.416, 0.0157, 0.8681], ["O", 0.3197, 0.0359, 0.4991], ["Y", 0.7327, 0.6773, 0.556], ["O", 0.1844, 0.3784, 0.0828], ["Y", 0.0689, 0.2715, 0.206], ["O", 0.3377, 0.397, 0.8978], ["O", 0.2772, 0.5944, 0.717], ["Y", 0.0521, 0.0006, 0.9255], ["Y", 0.2898, 0.0278, 0.1288], ["O", 0.372, 0.8018, 0.2185], ["Y", 0.1998, 0.7149, 0.1613], ["O", 0.0999, 0.5452, 0.547], ["O", 0.4326, 0.7228, 0.8586], ["O", 0.0759, 0.3396, 0.8532], ["O", 0.5841, 0.4861, 0.9165], ["O", 0.5233, 0.3907, 0.7177], ["O", 0.0423, 0.4296, 0.3261], ["Y", 0.2456, 0.8693, 0.3898], ["O", 0.0945, 0.864, 0.8028], ["O", 0.9477, 0.8969, 0.0428], ["O", 0.1474, 0.6915, 0.3489], ["Y", 0.7974, 0.1907, 0.158], ["Y", 0.0307, 0.737, 0.509], ["Ti", 0.3046, 0.1707, 0.4054], ["O", 0.6698, 0.8728, 0.6157], ["O", 0.895, 0.0893, 0.863], ["Y", 0.9597, 0.2353, 0.739], ["O", 0.7265, 0.3036, 0.8803], ["O", 0.715, 0.1076, 0.009], ["Y", 0.7209, 0.429, 0.3623]]}, "structure_after_r2scan": {"lattice_angstrom": [[11.491, 0.044, 0.148], [0.044, 11.033, -0.054], [0.148, -0.054, 11.936]], "sites_fractional": [["O", 0.3773, 0.1429, 0.2606], ["Y", 0.5053, 0.4417, 0.5299], ["Y", 0.4862, 0.324, 0.2715], ["Y", 0.8519, 0.9513, 0.6846], ["O", 0.1303, 0.1116, 0.0631], ["O", 0.4057, 0.774, 0.4508], ["O", 0.9434, 0.1298, 0.2662], ["Y", 0.9849, 0.9463, 0.209], ["Y", 0.2168, 0.2391, 0.9318], ["Y", 0.7438, 0.8967, 0.0289], ["O", 0.0564, 0.2992, 0.5832], ["O", 0.7685, 0.9779, 0.1996], ["Y", 0.2005, 0.491, 0.3954], ["Y", 0.8895, 0.6742, 0.81], ["O", 0.3371, 0.5439, 0.512], ["O", 0.2132, 0.7874, 0.5719], ["O", 0.5624, 0.893, 0.9508], ["O", 0.6072, 0.6878, 0.1215], ["Y", 0.1179, 0.4815, 0.7129], ["O", 0.5001, 0.6581, 0.633], ["Y", 0.5073, 0.2952, 0.9373], ["Ti", 0.3462, 0.6834, 0.5844], ["O", 0.0865, 0.9426, 0.464], ["O", 0.7874, 0.5415, 0.2195], ["O", 0.5718, 0.1273, 0.8316], ["Y", 0.701, 0.1858, 0.5297], ["O", 0.5443, 0.5092, 0.3452], ["Y", 0.5233, 0.6963, 0.3011], ["O", 0.7017, 0.4755, 0.5505], ["Y", 0.7107, 0.434, 0.757], ["O", 0.2194, 0.083, 0.817], ["O", 0.8408, 0.2824, 0.442], ["Y", 0.5071, 0.9168, 0.5387], ["O", 0.7682, 0.2251, 0.7056], ["O", 0.6669, 0.3203, 0.1987], ["O", 0.8716, 0.6067, 0.4462], ["O", 0.8343, 0.0329, 0.5116], ["Y", 0.6925, 0.5082, 0.0662], ["O", 0.7136, 0.632, 0.7432], ["O", 0.1713, 0.9041, 0.2198], ["O", 0.6071, 0.0411, 0.4447], ["Y", 0.1929, 0.9722, 0.6562], ["Y", 0.6035, 0.7883, 0.7872], ["O", 0.6435, 0.7772, 0.4177], ["Y", 0.0042, 0.4753, 0.9947], ["O", 0.788, 0.8425, 0.8483], ["Ti", 0.3122, 0.4625, 0.078], ["O", 0.0184, 0.0656, 0.6535], ["O", 0.919, 0.8136, 0.3285], ["Ti", 0.7255, 0.1564, 0.8617], ["O", 0.4534, 0.3865, 0.0999], ["O", 0.2947, 0.5183, 0.2245], ["Y", 0.4569, 0.756, 0.0332], ["O", 0.9233, 0.3202, 0.0957], ["O", 0.8962, 0.7665, 0.6338], ["O", 0.0694, 0.6024, 0.8543], ["O", 0.2952, 0.8851, 0.9869], ["O", 0.3804, 0.1469, 0.9931], ["O", 0.5884, 0.2963, 0.4286], ["Y", 0.0004, 0.1286, 0.4698], ["O", 0.0509, 0.6213, 0.1151], ["O", 0.835, 0.5548, 0.9516], ["O", 0.1558, 0.1859, 0.3559], ["O", 0.91, 0.4597, 0.7115], ["O", 0.3951, 0.9221, 0.6958], ["Y", 0.4357, 0.5336, 0.8018], ["Y", 0.7528, 0.9293, 0.3736], ["Y", 0.9306, 0.4374, 0.5228], ["Y", 0.2228, 0.7301, 0.8633], ["O", 0.3485, 0.3265, 0.4205], ["O", 0.3001, 0.6176, 0.0181], ["Y", 0.9436, 0.6171, 0.2697], ["Y", 0.4111, 0.0021, 0.8627], ["O", 0.3218, 0.0357, 0.4869], ["Y", 0.7271, 0.6769, 0.5591], ["O", 0.1768, 0.3732, 0.0768], ["Y", 0.0613, 0.2749, 0.2081], ["O", 0.3411, 0.3914, 0.9039], ["O", 0.2726, 0.6046, 0.7227], ["Y", 0.0452, 0.9982, 0.917], ["Y", 0.2904, 0.0239, 0.1236], ["O", 0.3848, 0.7977, 0.2087], ["Y", 0.2088, 0.7055, 0.1724], ["O", 0.0874, 0.5546, 0.5468], ["O", 0.4297, 0.7236, 0.8541], ["O", 0.0766, 0.3391, 0.849], ["O", 0.575, 0.4963, 0.9157], ["O", 0.5267, 0.3882, 0.7058], ["O", 0.0318, 0.4342, 0.3276], ["Y", 0.2489, 0.8702, 0.3903], ["O", 0.1002, 0.8607, 0.7971], ["O", 0.9436, 0.9021, 0.0386], ["O", 0.1491, 0.6845, 0.3487], ["Y", 0.7937, 0.1827, 0.1496], ["Y", 0.0255, 0.7463, 0.4965], ["Ti", 0.3035, 0.1702, 0.3951], ["O", 0.6664, 0.8807, 0.6395], ["O", 0.8876, 0.0861, 0.8417], ["Y", 0.9636, 0.2394, 0.7354], ["O", 0.7105, 0.3081, 0.9165], ["O", 0.7255, 0.0894, 0.0043], ["Y", 0.727, 0.4258, 0.3542]]}, "run_times": ["r²SCAN and HSE06 on the channel's crystal in our DFT code (8 atoms): 8 s on 16 vCPUs (Intel Xeon).", "melt, quench and vibrations of the glass with PET-MAD, 6 runs (102 atoms): 833 to 969 s each on 4 vCPUs (Intel Xeon).", "r²SCAN relaxation of the glass in our DFT code, 6 runs (102 atoms): 126 to 508 s each on 16 vCPUs (AMD EPYC, Intel Xeon).", "levels of the glass in our DFT code, once with HSE06 and twice with dielectric-dependent PBE0, 6 runs (102 atoms): 222 to 388 s each on 16 vCPUs (AMD EPYC, Intel Xeon).", "melt and quench of the insulator on the channel with PET-MAD, 10 runs (272 atoms): 815 to 1,704 s each on 16 vCPUs (AMD EPYC, Intel Xeon).", "r²SCAN relaxation of the stack in our DFT code, 10 runs (368 atoms): 173 to 421 s each on 16 vCPUs (AMD EPYC, Intel Xeon)."]}